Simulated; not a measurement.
{"material": "amorphous Al₅₀Si₅₀ oxynitride with 8% N", "nominal_atomic_percent": {"Al": 18.64, "N": 5.02, "O": 57.71, "Si": 18.64}, "how_its_cells_were_made": "The learned potential PET-MAD-S 1.6 cooled 6 melts of about 102 atoms (starting temperature 3800 to 4200 K) at 85 to 92 K/ps, with its pressure corrected to DFT's, to 45% of their starting temperature, and then to 300 K in a few ps. VASP, in r²SCAN+rVV10 without spin, then relaxed each glass's atoms and volume at 0 K. Springs kept the hot anions from pairing. So fast a quench leaves more disorder than a real glass has, and the composition may really crystallise or unmix.", "cells": 6, "density": {"method": "The volume that VASP's r²SCAN+rVV10 gave after the learned potential's quench.", "known_error": "It was 4% from the measured density (root mean square) in 45 oxide glasses and dense films.", "g_per_cm3": 2.71}, "thermal_conductivity": {"method": "Calculated by the harmonic theory of Allen and Feldman, in r²SCAN+rVV10 without spin, by our plane-wave PAW DFT code. That relaxed each cell's atoms again at its volume, to 0.003 eV/Å, and found its force constants by perturbation theory, at 500 eV and Γ. They were interpolated to 4×4×4 wavevectors, with the long-ranged forces of the Born charges. A mode's diffusivity sums its couplings to the others by the heat flux, and we gave that sum's delta function a Gaussian's standard deviation of 1.5 meV, which is four spacings of the lower half of the modes. The modes have Bose–Einstein statistics, and the structure is frozen at every temperature. Anharmonicity, the long free paths of sound waves, any electrons' heat and a film's interfaces are left out.", "known_error": "It usually reads low, and it failed its check on films. For about 55 bulk oxide glasses at room temperature, it gave a median 0.8 of the measured value, and 0.65 to 1.1 for eight in ten. About a quarter of those were measured as diffusivities, which we multiplied by our own heat capacities. For 19 oxide and nitride films the median was 0.8 too, but that range was 0.5 to 1.6, and it predicted the changes between one laboratory's films no better than assuming none. In–Zn and In–Ga–Zn oxides read 0.45 to 0.75, and no oxide of Hf or Zr could be checked. Other temperatures are nearly unchecked, and the cold values can be much lower still, as Si₃N₄'s was at 100 K.", "numerical_tests": "In tests on three to fourteen oxide cells each, other k-points, a higher cutoff or HSE06 moved the value at 300 K by under 2%. Twice the atoms moved Al₂O₃'s by 2%, and SiO₂'s by −1 ± 8%. VASP's force constants, with our own sum, agreed within 3% in two cells.", "cautions": ["Some of these results are doubtful; see the notes after them."], "at_300_k_w_per_m_k": 1.12, "its_standard_error_over_the_cells": 0.03, "by_cell_at_300_k_w_per_m_k": {"1": 1.07, "2": 1.19, "3": 1.1, "4": 1.02, "5": 1.12, "6": 1.2}, "thermal_diffusivity_at_300_k_mm2_per_s": 0.545, "by_temperature_w_per_m_k": {"100 K": 0.489, "150 K": 0.724, "200 K": 0.897, "250 K": 1.02, "300 K": 1.12, "400 K": 1.24, "500 K": 1.32, "600 K": 1.36}, "notes_on_the_results": {"cautions": ["In cell 2, some interpolated modes away from Γ are imaginary, and are left out.", "In cell 2, halving or doubling the Gaussian changes the value at 100 K by 12%.", "Cell 2: It had an imaginary mode of 10.7 cm⁻¹ at Γ, and was pushed along that and relaxed again."]}}, "minimum_thermal_conductivity": {"method": "Cahill and Pohl's formula, for comparison, with the speeds of sound from Voigt's averages of VASP's r²SCAN+rVV10 elastic constants. For those a learned potential proposed how the ions follow a strain.", "known_error": "For about 75 oxides and nitrides, the value at 300 K was a median 1.0 times the measured one, and 0.7 to 1.6 for eight in ten. Such cells' Young's moduli average about a fifth under the measured ones, so the speeds are probably a tenth low.", "longitudinal_and_transverse_speeds_km_per_s": [7.15, 4.11], "at_300_k_w_per_m_k": 1.3, "at_high_temperature_w_per_m_k": 1.6}, "thermodynamics": {"method": "Our harmonic sums over the same r²SCAN+rVV10 modes of our DFT code, at constant volume.", "known_error": "They weren't checked against measurements. They leave out anharmonicity, expansion, the glass transition and the configurational entropy.", "heat_capacity_j_per_g_k": {"100 K": 0.243, "150 K": 0.405, "200 K": 0.545, "250 K": 0.661, "300 K": 0.757, "400 K": 0.898, "500 K": 0.99, "600 K": 1.05}, "vibrational_entropy_at_300_k_j_per_k_and_mole_of_atoms": 13.4, "zero_point_energy_mev_per_atom": 98.7}, "vibrations": {"method": "Our sums over the same harmonic r²SCAN+rVV10 modes and Allen–Feldman diffusivities of our DFT code, with the cells pooled. A participation ratio is 1 where all atoms share a mode's energy equally.", "known_error": "They weren't checked against measurements. In four cells of various glasses, VASP's wavenumbers agreed within about 5 cm⁻¹ (root mean square). So small a cell describes the lowest band poorly, and overstates a localised mode's participation ratio.", "columns": ["per cent of the modes", "their mean diffusivity in mm²/s", "per cent of the conductivity at 300 K", "their mean participation ratio at Γ", "per cent of the infrared intensity at Γ, by the Born charges of every cell"], "by_wavenumber_per_cm": {"0 to 100": [3.6, 1.139, 12.1, 0.42, 0.2], "100 to 200": [11.7, 0.746, 24.9, 0.49, 1.1], "200 to 300": [13.3, 0.635, 22.5, 0.46, 2.8], "300 to 400": [13.8, 0.516, 17.0, 0.48, 6.4], "400 to 500": [11.3, 0.406, 9.5, 0.46, 9.2], "500 to 600": [8.6, 0.38, 5.7, 0.39, 7.8], "600 to 700": [8.0, 0.347, 3.9, 0.34, 10.6], "700 to 800": [8.0, 0.243, 2.2, 0.29, 10.2], "800 to 900": [5.5, 0.18, 0.9, 0.16, 12.2], "900 to 1000": [4.7, 0.147, 0.5, 0.11, 10.9], "1000 to 1100": [5.8, 0.153, 0.4, 0.12, 14.8], "1100 to 1200": [4.7, 0.221, 0.4, 0.12, 11.0], "1200 to 1300": [1.1, 0.214, 0.1, 0.05, 2.7]}}, "dielectric_response": {"method": "Perturbation theory in r²SCAN+rVV10 by our DFT code, on a shifted 2×2×2 mesh, with the ions' part from the harmonic modes at Γ. One soft mode can dominate that part in a cell, so these are medians over every cell.", "known_error": "These weren't themselves checked against measurements. In 356 oxide cells both constants were a median 2% above those of a method in VASP, whose static constant erred by about 25% against measured oxides. That one was 1.6 to 1.8 times too high for five of nine films with much La or Zr, and only 0.4 to 0.6 of the four highest measured constants, those of Nb₂O₅, SrTa₂O₆, LaLuO₃ and a bismuth borate.", "electronic_dielectric_constant": 2.6, "static_dielectric_constant": 6.4, "mean_born_charges_e": {"Al": 2.75, "N": -2.02, "O": -1.74, "Si": 3.19}}, "run_times": ["r²SCAN+rVV10 relaxation, perturbation theory with a field and Allen–Feldman sums in our DFT code, 6 runs (102 atoms): 334 to 734 s each on 16 vCPUs (AMD EPYC)."]}